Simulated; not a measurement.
{"formula": "CsTlSnCl4", "space_group": "I4mm", "property": "electric field gradients and quadrupole couplings", "method": {"name": "r²SCAN+rVV10", "program": "dft", "known_error": "In our tests on 74 crystals, 83 quadrupole couplings of various elements lay typically 10% from the measured ones, and within 25% four times in five, though small ones can be far off."}, "notes": ["The gradients are for atoms at rest. Vzz is the tensor's principal value of largest size. A coupling is the size of eQVzz/h, for the isotope's tabulated quadrupole moment Q (Stone, IAEA, INDC(NDS)-0833, 2021). A site's number counts its element's sites in the structure's order.", "Spin–orbit coupling is left out, which can move the gradients at and beside Tl and Sn. In our tests it moved some heavy elements' by next to nothing, and Bi's in Bi₂Se₃ by over half.", "We haven't compared a gradient at Tl with measurement, so the known error doesn't cover it.", "The remaining notes are on the crystal's structure and ground state.", "Without spin–orbit coupling, the gap in r²SCAN+rVV10 of a halide of Tl or Pb is typically about 10% too narrow.", "With spin–orbit coupling a gap in r²SCAN+rVV10 is usually too narrow, so it needn't be nearer the real one than the gap without."], "structure": {"cell": {"a": 5.461, "c": 16.544}, "sites": [["Cs", "2a", 0, 0, 0], ["Tl", "2a", 0, 0, 0.2797], ["Sn", "2a", 0, 0, 0.6415], ["Cl", "2a", 0, 0, 0.455], ["Cl", "2a", 0, 0, 0.7991], ["Cl", "4b", 0, 0.5, 0.148]], "relaxed_in": "r²SCAN+rVV10", "starting_structure": "a calculated one from the Alexandria database"}, "values": {"sites": {"Cs": {"Vzz_1e21_V_per_m2": -3.35, "asymmetry": 0.0, "isotope": "133Cs", "quadrupole_coupling_size_MHz": 0.278, "highest_NQR_line_MHz": 0.06}, "Tl": {"Vzz_1e21_V_per_m2": -20.7, "asymmetry": 0.0}, "Sn": {"Vzz_1e21_V_per_m2": -3.91, "asymmetry": 0.0}, "Cl1": {"Vzz_1e21_V_per_m2": 4.35, "asymmetry": 0.0, "Vzz_axis": "along c (along its bonds to Sn and Tl)", "isotope": "35Cl", "quadrupole_coupling_size_MHz": 8.6, "highest_NQR_line_MHz": 4.3}, "Cl2": {"Vzz_1e21_V_per_m2": 7.91, "asymmetry": 0.0, "Vzz_axis": "along c (towards a neighbouring Sn)", "isotope": "35Cl", "quadrupole_coupling_size_MHz": 15.6, "highest_NQR_line_MHz": 7.81}, "Cl3": {"Vzz_1e21_V_per_m2": 8.98, "asymmetry": 0.17, "Vzz_axis": "at right angles to c (towards a neighbouring Sn)", "isotope": "35Cl", "quadrupole_coupling_size_MHz": 17.7, "highest_NQR_line_MHz": 8.91}}}, "ground_state": {"method": "r²SCAN+rVV10", "program": "dft", "energy_above_hull_meV_per_atom": 78, "magnetic_order": "none"}, "notes_on_the_results": {"notes": ["By Löwdin's projections, Cl1's p orbital along the axis of Vzz holds 1.76 electrons, and the two across it 1.88 each on average; Cl2's p orbital along the axis of Vzz holds 1.69 electrons, and the two across it 1.89 each on average; Cl3's p orbital along the axis of Vzz holds 1.68 electrons, and the two across it 1.87 each on average. These counts move charge from anions to cations, so they compare only between sites with like neighbours, and to about 0.03 electron. In our tests an imbalance of under 0.2 electron followed the gradient poorly."]}, "run_times": {"this_property": ["r²SCAN+rVV10 single point with electric field gradients (7 atoms, 147 k-points): 24 s on 4 vCPUs (Intel Xeon).", "r²SCAN+rVV10 single point (7 atoms, 147 k-points): 30 s on 4 vCPUs (Intel Xeon).", "Together these used 3.6 vCPU-minutes."]}}